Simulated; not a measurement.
{"step": "SiHF2* → SiF2* + H*", "face": "PtSi(011)", "about": "Part of a network of reactions for the thermal atomic layer deposition of PtSi on itself. The slab was cut from the crystal at rev-vdW-DF2's lattice (a = 5.657, b = 3.626, c = 5.967 Å), and is 8.2 Å thick, with its lowest 50% of atoms held and Si outermost. In rev-vdW-DF2 it had the lowest surface energy of 37 endings of 9 low-index faces that aren't polar, each in its smallest cell, at chemical potentials midway between those of the film's equilibria with its two neighbouring solids. In rev-vdW-DF2's tests of this slab with Cl, CO and an adatom, a finer k-mesh than the energies' moved an energy of adsorption by up to 0.02 eV (1.4%), and more held layers by 0.11 eV (9.7%), where the percentages are of those energies' mean size.", "method": "Plane-wave PAW DFT in our DFT code. rev-vdW-DF2 made the structures and vibrations, from starts that learned potentials proposed, and r²SCAN+rVV10, optB88-vdW and RPBE are single points on those structures. optB88-vdW is close kin to rev-vdW-DF2, so their agreement shows little, and RPBE has no dispersion, so it binds large fragments too weakly. A star marks what is adsorbed. Each fragment is alone in its cell on a clean face, where a film that grows is crowded and rough. Energies are electronic, with no zero-point energy unless they say so. The slab is Pt48Si48, with its lowest 48 atoms held, in a cell of 1.58 nm² by 25 Å, with a dipole correction. Its k-mesh is 2×2 shifted for structures and 2×2 shifted for energies, which are extrapolated from a Gaussian smearing of 0.2 eV. Each energy had a search for lower electronic states. rev-vdW-DF2's also tested for a magnet, and the other methods have spin only where it found one. Wavenumbers are with the slab held still, so by the reduced mass the stretch of a bond to one of its atoms is too low, by up to about half where that atom is much the lighter. Reactants and products are each at their lowest found, and apart, from runs that aren't among those timed here. Atoms count as bonded within 1.22 times the sum of their covalent radii plus 0.1 Å, and hollows of different stacking aren't told apart.", "search": "The learned potential PET-MAD began 18 scans and 40 guesses with the bonds half made, and refined the lowest, which it also tried at 24 other places. Another learned potential climbed from 32 copies of the lowest tops. DFT tried 4 of the lowest paths, and a lower one may exist. Moves between sites and conformers are taken to be faster than the step. One calculator jumped between all these structures, which is the likely cause of any warning on its trajectory's energy.", "known_errors": ["Against 15 barriers of small molecules on Ru, Rh, Ir and NiAl, derived from measurements (three are those of functionals that match molecular beams, one of them RPBE), the mean absolute error was 0.41 eV (46% of the mean size) in rev-vdW-DF2, 0.50 (55%) in r²SCAN+rVV10, 0.35 (39%) in optB88-vdW and 0.16 (18%) in RPBE. On average rev-vdW-DF2 put the 7 from the gas 0.56 eV (77%) too low, the 5 splittings on the surface 0.29 eV (31%) too low and the 3 recombinations 0.28 eV (22%) too high. In rev-vdW-DF2, 29 differences between them of over 0.2 eV (0.87 on average) were 58% off, and 86% had the right sign. So rev-vdW-DF2 missed our pass mark (0.2 eV and 25%, with differences under 50% off and 85% right in sign). RPBE met it. Trends between faces are barely tested. No measured case had a halogen, a precursor or a large ligand, or was on Mo or a silicide.", "A random 162 steps were searched again on PET-MAD alone, about three times as hard and from another seed. In rev-vdW-DF2 its top was over 0.1 eV lower (about 14% of a typical barrier) in 24, and that much higher in 11. Only 10 of the lower ones were converged saddles that lead to the products, and those were at most 0.5 eV lower.", "As a test of the program alone, VASP made r²SCAN+rVV10 single points on the same structures for 1099 steps of smaller fragments without spin. Its barriers differed from our DFT code's by a mean 0.004 eV (0.6% of their mean size), and by at most 0.03."], "outcome": "The top is a saddle that was converged on DFT's forces, with a negative curvature along its mode. DFT relaxations from its two sides gave the structures before and after it. Those could stop at 0.05 eV/Å, so either may be a shelf and no true minimum.", "top_above_the_reactants_eV": {"rev-vdW-DF2": 0.44, "r²SCAN+rVV10": 0.51, "optB88-vdW": 0.51, "RPBE": 0.67, "range": "0.23 eV, 43% of their mean size (0.07 eV without RPBE)"}, "reaction_energy_eV": {"rev-vdW-DF2": -0.35, "r²SCAN+rVV10": -0.38, "optB88-vdW": -0.3, "RPBE": -0.22, "range": "0.16 eV, 51% of their mean size (0.08 eV without RPBE)", "signs": "agree"}, "rates": {"about": "By transition-state theory, at kT/h over the highest in free energy of the top and the two sides, with no tunnelling, diffusion or count of equivalent paths. Where two fragments meet, a constant is per site, and is to be multiplied by both coverages. The adsorbate's atoms vibrate harmonically on a rigid slab, with imaginary modes and those under 50 cm⁻¹ raised to that, which understates the entropy of what is loosely bound.", "°C": [200, 300, 400], "forward": {"rev-vdW-DF2_zero_point_change_to_the_top_eV": -0.06, "rev-vdW-DF2_prefactor_over_the_top_at_300_°C_per_s": "1.1e+12", "log10_rate_constant_per_s": {"rev-vdW-DF2": [8.0, 8.7, 9.2], "r²SCAN+rVV10": [7.3, 8.1, 8.7], "optB88-vdW": [7.2, 8.1, 8.7], "RPBE": [5.6, 6.7, 7.5], "range": [2.4, 2.0, 1.7], "range_without_RPBE": [0.8, 0.6, 0.5]}}, "backward": {"rev-vdW-DF2_zero_point_change_to_the_top_eV": -0.04, "rev-vdW-DF2_prefactor_over_the_top_at_300_°C_per_s": "5.3e+12", "log10_rate_constant_per_s": {"rev-vdW-DF2": [4.6, 6.1, 7.1], "r²SCAN+rVV10": [3.6, 5.2, 6.4], "optB88-vdW": [4.5, 5.9, 6.9], "RPBE": [3.7, 5.3, 6.4], "range": [1.0, 0.9, 0.7], "range_without_RPBE": [1.0, 0.9, 0.7]}}}, "in_rev-vdW-DF2": {"apart": {"SiHF2*": "Si to 1 Si", "SiF2*": "Si to 2 Pt and 1 Si", "H*": "H to 1 Si"}, "along_the_path": {"before": {"eV_against_the_top_on_the_structures_mesh": -0.1, "parting_Si2–H3_Å": 1.5, "bonded": "Si to 1 Pt"}, "top": {"eV_against_the_top_on_the_structures_mesh": 0.0, "parting_Si2–H3_Å": 1.9, "bonded": "Si to 2 Pt; H to 1 Si"}, "after": {"eV_against_the_top_on_the_structures_mesh": -0.51, "parting_Si2–H3_Å": 3.1, "bonded": "Si to 2 Pt; H to 1 Si"}}, "at_the_top": {"bonds_to_the_slab_Å": {"Si2–Pt(s)": [2.35, 3.0], "H3–Si(s)": [1.59]}, "own_bonds_Å": {"F1–Si2": 1.6, "Si2–H3": 1.9, "Si2–F4": 1.61}, "bader_charge_e": -0.14, "bader_charges_e": {"F1": -0.85, "Si2": 2.2, "H3": -0.63, "F4": -0.85}, "work_function_eV": {"clean": 5.07, "with_it": 5.18}, "d_band_centre_of_the_bonded_atoms_when_clean_eV": -3.4, "largest_move_of_a_slab_atom_Å": 0.29, "wavenumbers_cm-1": "75i 48 100 152 161 222 334 526 675 812 861 1630", "structure_Å": "F1 0.00 0.00 2.10; Si2 -0.18 -1.33 1.23; H3 -2.07 -1.30 1.21; F4 -0.36 -2.48 2.34; Pt(s) -0.94 0.20 -1.23; Pt(s) 1.10 -1.82 -0.68; Si(s) -2.84 -1.04 -0.16"}}, "run_times": ["a search for a fragment's poses with the learned potential PET-MAD (100 atoms): 278 s on 16 vCPUs (AMD EPYC).", "a search for a step's saddles with the learned potential PET-MAD (100 atoms): 1,681 s on 16 vCPUs (Intel Xeon).", "rev-vdW-DF2 search for a saddle and its ends in our DFT code, with the learned potential PET-MAD choosing the steps, 2 runs (100 atoms): 702 to 996 s each on 16 vCPUs (AMD EPYC, Intel Xeon).", "rev-vdW-DF2 relaxation of a slab in our DFT code (96 atoms): 43 s on 16 vCPUs (AMD EPYC).", "rev-vdW-DF2 single point on a slab in our DFT code, with a search for lower electronic states, 3 runs (96 to 100 atoms): 25 to 334 s each on 16 vCPUs (AMD EPYC, Intel Xeon).", "r²SCAN+rVV10 single point on a slab in our DFT code, with a search for lower electronic states, 2 runs (96 to 100 atoms): 137 to 194 s each on 16 vCPUs (AMD EPYC).", "optB88-vdW single point on a slab in our DFT code, with a search for lower electronic states, 2 runs (96 to 100 atoms): 42 to 56 s each on 16 vCPUs (AMD EPYC, Intel Xeon).", "RPBE single point on a slab in our DFT code, with a search for lower electronic states, 2 runs (96 to 100 atoms): 25 to 42 s each on 16 vCPUs (AMD EPYC).", "searches for saddles and their ends with a learned potential, and not DFT (100 atoms): 26 s on one shared H100.", "rev-vdW-DF2 force constants of an adsorbate by finite differences in our DFT code (100 atoms): 824 s on 16 vCPUs (Intel Xeon)."]}